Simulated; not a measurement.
{"formula": "MgHgS2", "space_group": "Pmc2_1", "property": "refractive index and optical absorption", "method": {"name": "r²SCAN by independent particles, moved to HSE06's gap, without excitons, local fields, phonons or spin–orbit coupling", "program": "dft", "known_error": "In our tests on 54 crystals with direct gaps over 1.2 eV, it missed the refractive index measured below the gap by 3% on average, while Abbe numbers were about a quarter too high, and absorption near the edge was often only half the measured."}, "notes": ["If p, d or f levels of Hg form a band edge, spin–orbit coupling mixes them, which can shrink the spread between polarisations.", "The onsets share the error of HSE06's gap. In our tests on 150 semiconductors to which it gave 1 to 4 eV, HSE06 missed the measured gap by 0.3 eV on average, and was up to about 1 eV too narrow in ionic ones.", "The remaining notes are on the crystal's structure and ground state.", "The gap in r²SCAN is typically 20 to 30% too narrow, by our tests."], "values": {"refractive_index_at_long_wavelengths": 2.32, "electronic_permittivity": 5.38, "refractive_index_at_589_nm": 2.54, "refractive_index_at_589_nm_by_polarisation": {"along a": 2.58, "along b": 2.51, "along c": 2.53}, "birefringence_at_long_wavelengths": 0.014, "birefringence_at_589_nm": 0.068, "abbe_number": null, "onset_of_direct_absorption_at_1_per_μm_eV": 2.26, "onset_above_band_gap_eV": 0.08, "onset_of_direct_absorption_at_10_per_μm_eV": 3.29, "direct_absorption_at_589_nm_per_μm": 0, "efficiency_of_an_ideal_solar_cell_0.5_μm_thick_by_direct_absorption_percent": 17.0}, "structure": {"cell": {"a": 4.113, "b": 7.057, "c": 6.689}, "sites": [["Mg", "2a", 0, 0.1691, 0], ["Hg", "2b", 0.5, 0.3271, 0.4958], ["S", "2a", 0, 0.1538, 0.6341], ["S", "2b", 0.5, 0.3259, 0.1121]], "relaxed_in": "r²SCAN", "starting_structure": "a calculated one from the Alexandria database"}, "ground_state": {"method": "r²SCAN", "program": "dft", "energy_above_hull_meV_per_atom": 35, "magnetic_order": "none"}, "notes_on_the_results": {"notes": ["Every transition is moved up by 0.56 eV, which makes the least direct gap 2.19 eV, as in HSE06. That is also its band gap.", "The transition across r²SCAN's least direct gap, at Γ, is allowed: its Kane energy 2|p|²/m is 2.51 eV, as a mean over polarisations (7.5 along a, 0.00 along b and 0.00 along c). Another strong transition lies only 0.12 eV higher, and isn't counted.", "Some polarisation reaches 1 per μm at 2.20 eV, and at 2.33 eV all of them do, a spread of 0.14 eV. By axis, it is first reached at 2.20 eV along a, 2.31 eV along b and 2.33 eV along c.", "Up to 9 eV, the mean ε₂, smoothed, has peaks of 6.8 at 4.4 eV and 8.6 at 7.2 eV.", "The mean index rises by 0.1720 from 656 to 486 nm, for an Abbe number of 9.0, which doesn't count, since the crystal absorbs at or near those wavelengths.", "Sunlight (AM1.5G) offers 10.8 mA/cm² above the band gap of 2.19 eV, of which a film 500 nm thick on a mirror, with no reflection at its front, absorbs 9.8. With only the radiative loss of a perfect absorber with that gap, a film's efficiency would be 17.0%."]}, "run_times": {"this_property": ["HSE06 single point with band energies (8 atoms, 54 k-points, bands at 5 k-points): 23 s on 16 vCPUs (AMD EPYC).", "r²SCAN single point with independent-particle optics, 2 runs (8 atoms, 90 k-points): 18 s (1 k-point for the optics, 15 empty bands) and 1.8 min (37 empty bands) on 4 vCPUs (AMD EPYC).", "Together these used 15 vCPU-minutes."]}}